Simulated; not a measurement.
{"formula": "CuCdF4", "space_group": "I4/mcm", "property": "relaxed structure and formation energy", "method": {"name": "r²SCAN", "program": "dft", "known_error": "On oxides and halides in our tests, it missed measured formation enthalpies by 0.07 eV per atom and volumes by 1% on average. Its competing phases and elements may have used any of our builds. Put on one zero, their energies agreed within 0.13 meV per atom in nine of ten, but about one magnetic run in fifty ended in another state."}, "notes": ["A learned potential took the relaxation's first steps, and DFT finished it. No distortion of lower symmetry was looked for, except any that an order of spins or orbitals brings, so the crystal may be unstable against one.", "The hull is built from a list of measured and predicted phases of these elements, in the same method. Most of those were relaxed by a learned potential and then loosely by DFT, which in a few left the potential's cell as it was.", "In our tests the cohesive energies of 22 transition metals missed by 0.4 eV per atom on average, and a compound carries its elements' errors in proportion.", "The formation energy is relative to fcc Cu, hcp Cd and F₂ molecules.", "Our list of phases has no other structure of this formula, so none was compared.", "Its gap is called direct or indirect in the zone of the magnetic cell, which is twice as large as the crystal's primitive cell and folds its bands.", "r²SCAN can choose the wrong magnetic order, or give one to a crystal that really has none."], "caution": "Some of these results are doubtful; see the notes after them.", "values": {"formation_energy_eV_per_atom": -2.175, "energy_above_hull_meV_per_atom": 0, "cohesive_energy_eV_per_atom": 3.59, "band_gap_eV": 2.26, "gap_is_direct": false, "least_direct_gap_eV": 2.28, "density_g_per_cm3": 5.73, "volume_Å3_per_atom": 12.17, "magnetic_order": "antiferromagnetic", "kind_of_order_is_decided_in_this_method": true, "net_moment_μB_per_formula_unit": 0.0, "dimensions_of_bonding": 3, "is_polar": false, "nearest_neighbours_Å": {"Cu–F": 1.9, "Cd–F": 2.32}, "neighbours": {"Cu": "8 F (4 at 1.90 and 4 at 2.74 Å) [CuF₄ square]", "Cd": "8 F at 2.32 Å", "F": "2 Cu at 1.90 and 2.74 Å and 2 Cd at 2.32 Å"}, "shortest_distances_of_other_pairs_Å": {"Cu–Cd": 3.7, "Cu–Cu": 3.77, "Cd–Cd": 3.77}, "lowest_mixture_of_other_formulas": [{"formula": "CdF2", "space_group": "Fm-3m", "share_of_atoms": 0.5, "formation_energy_eV_per_atom": -2.495, "structure_is_from": "the Materials Project"}, {"formula": "CuF2", "space_group": "P2_1/c", "share_of_atoms": 0.5, "formation_energy_eV_per_atom": -1.833, "structure_is_from": "the Materials Project"}], "energy_above_that_mixture_meV_per_atom": -11}, "measured": ["Measured at 293 K: a = 5.328 Å and c = 10.320 Å (Gredin et al., European Journal of Solid State and Inorganic Chemistry 30, 789, 1993; COD 4030528). The relaxed volume is 0.3% smaller. In the measured cell, the relaxed fractional coordinates put every atom within 0.02 Å of its measured place.", "Measured: volume 12.21 Å³/atom (293 K, diffraction)."], "structure": {"cell": {"a": 5.333, "c": 10.272}, "sites": [["Cu", "4d", 0, 0.5, 0], ["Cd", "4a", 0, 0, 0.25], ["F", "16l", 0.1815, 0.6815, 0.1277]], "relaxed_in": "r²SCAN", "before_relaxation": {"source": "a measured one from the Crystallography Open Database", "space_group": "I4/mcm", "cell": {"a": 5.328, "c": 10.32}, "sites": [["Cu", "4d", 0, 0.5, 0], ["Cd", "4a", 0, 0, 0.25], ["F", "16l", 0.1831, 0.6831, 0.127]]}}, "notes_on_the_results": {"notes": ["Through its 8 F, Cu shares edges with 4 Cu and 8 Cd. Through its 8 F, Cd shares edges with 8 Cu and 4 Cd.", "The relaxed crystal is itself among the listed phases, one from the Materials Project, and the Materials Project or the COD lists a sample in its space group.", "Without a U, the gap in r²SCAN of a compound with moments on an open d shell can be several times too narrow."]}, "run_times": {"relaxation_and_ground_state": ["r²SCAN single point, 13 runs: from 6 s (12 atoms, 75 k-points, light settings) to 15 s (12 atoms, 245 k-points, spin-polarised) on 4 vCPUs, summing to 2.3 min.", "r²SCAN single point, 2 runs (24 atoms, spin-polarised): 8 s (64 k-points, light settings) and 9 s (128 k-points) on 16 vCPUs (AMD EPYC).", "r²SCAN relaxation (12 atoms, 75 k-points, spin-polarised, 5 steps): 10 s on 4 vCPUs (Intel Xeon).", "r²SCAN single point with band energies, 2 runs (24 atoms, 128 k-points, spin-polarised): 14 s (bands at 26 k-points) and 18 s (bands at 44 k-points) on 16 vCPUs (AMD EPYC).", "Together these used 23 vCPU-minutes."]}}